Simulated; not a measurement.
{"formula": "Sr5P8", "space_group": "C2/m", "property": "large polarons", "method": {"name": "r²SCAN+rVV10, by Fröhlich's model and Feynman's solution of it, from the band masses, the Born charges and the vibrations at Γ, with the response to a field in r²SCAN", "program": "dft", "known_error": "In our tests on six simple semiconductors and halides, the electrons' coupling lay within 20% of the value that follows from measurements in five (listed by Devreese, arXiv:cond-mat/0004497) and was half of it in CuCl (whose measured phonon we took from memory), and holes, edges of d or f bands and compounds of Pb, Bi or Po weren't tested."}, "notes": ["Masses are in electron masses, at the polar phonons' energy from each band edge, and α is the Fröhlich coupling. The model leaves out short-range forces, which can trap a carrier whatever its α.", "Here k is in the reciprocal vectors of the cell that is given.", "The remaining notes are on the crystal's structure and ground state.", "The gap in r²SCAN+rVV10 is typically 20 to 30% too narrow, by our tests."], "caution": "Some of these results are doubtful; see the notes after them.", "values": {"electron_frohlich_coupling": null, "electron_polaron_binding_meV": null, "electron_polaron_mass_m_e": null, "hole_frohlich_coupling": 1.41, "hole_polaron_binding_meV": 35, "hole_polaron_mass_m_e": 0.91, "mean_longitudinal_polar_phonon_meV": 24}, "structure": {"cell": {"a": 7.219, "b": 12.406, "c": 7.826, "beta": 108.19}, "sites": [["Sr", "2a", 0, 0, 0], ["Sr", "4g", 0, 0.3234, 0], ["Sr", "4h", 0, 0.1651, 0.5], ["P", "4i", 0.2891, 0, 0.7391], ["P", "4i", 0.4481, 0, 0.3393], ["P", "8j", 0.2245, 0.3527, 0.7352]], "relaxed_in": "r²SCAN+rVV10", "starting_structure": "a calculated one, made by putting other elements into a structure from the Materials Project or the Crystallography Open Database and relaxing it with the learned potential PET-OMat"}, "ground_state": {"method": "r²SCAN+rVV10", "program": "dft", "energy_above_hull_meV_per_atom": 5, "magnetic_order": "none"}, "notes_on_the_results": {"notes": ["ε∞ is 7.89 and ε₀ is 17.1, and 1/ε∞ − 1/ε₀, as a mean over directions, is 0.0671. The longitudinal polar modes that screen most lie between 7 and 57 meV. One mean stands for them only roughly.", "Electrons, at a point near k = (0.31, 1, −0.46): the conductivity mass is 0.57, and α uses ⟨√m⟩² = 0.70. Summed over the polar modes, α is 1.41, and with a mean phonon of 24 meV the length √(ħ/2mω) is 15.0 Å. The polaron is bound by 34.6 meV, and its mass is 0.79. With the band's anisotropy, the coupling is taken to add to the polaron's mass as α = 1.74 would in a round band. By direction and band, the masses run from about 0.38 to 3.8 or more, so one mass stands for them only roughly. None of these numbers for the electrons counts as a value, since in r²SCAN+rVV10 another valley at a point near k = (0.58, 0, 0.02), or a flat stretch of the band, lies within 0.05 eV of their edge, and the model leaves that out.", "Holes, at a point near k = (0.65, 0, −0.37): the conductivity mass is 0.67, and α uses ⟨√m⟩² = 0.74. Summed over the polar modes, α is 1.41, and with a mean phonon of 25 meV the length √(ħ/2mω) is 14.5 Å. The polaron is bound by 35.4 meV, and its mass is 0.91. With the band's anisotropy, the coupling is taken to add to the polaron's mass as α = 1.66 would in a round band. By direction and band, the masses run from about 0.40 to 1.8 or more, so one mass stands for them only roughly.", "With so narrow a calculated gap, ε∞ and a light band's mass can be far off, and the polarons' values with them."]}, "run_times": {"this_property": ["r²SCAN+rVV10 finite-difference Γ-point phonons with their ground state (13 atoms, 84 k-points): 1.9 min on 16 vCPUs (AMD EPYC).", "r²SCAN DFPT permittivity and Born charges with their ground state (13 atoms, 84 k-points, further k-points of its own for the field's response): 5 s on one H100 GPU.", "r²SCAN+rVV10 single point with band energies, 3 runs (13 atoms, 30 k-points): from 5 s (bands at 25 k-points) to 14 s (bands at 197 k-points) on 16 vCPUs (AMD EPYC), summing to 31 s.", "r²SCAN+rVV10 single point with band energies, 4 runs (13 atoms, 30 k-points): from 9 s to 20 s (both of those: bands at 1 k-point) on 4 vCPUs (Intel Xeon), summing to 67 s.", "Together these used 42 vCPU-minutes and 5 s of an H100."]}}